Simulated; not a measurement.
{"formula": "Mn2P2O7", "space_group": "C2/m", "property": "the electronic and static permittivities, Born charges and optical vibrations at Γ", "method": {"name": "the dielectric response, starting from the crystal as relaxed in HSE06+D3", "program": "our DFT code", "run_in": "HSE06+D3", "as_run": ["Our DFT code calculated the response to a field and the vibrations at Γ by perturbation theory in HSE06+D3, for the relaxed crystal, in its magnetic order. The force constants come from a coarser k-mesh than usual, on which soft polar vibrations come out too soft."], "by_quantity": ["birefringence: HSE06+D3, of the electrons alone, at long wavelengths; in size", "refractive index: HSE06+D3, of the electrons alone, at long wavelengths"], "in_general": "Perturbation theory gives the electronic permittivity and, except in most magnets, the Born charges. Where it can't take the ground state's functional, another stands in. Harmonic vibrations give the ions' part. Against measurements, r²SCAN's electronic permittivity was typically 5% off (HSE06's 2%), at worst 31% high or 66% low, and the top frequency 3%. Across 120 crystals, r²SCAN's static permittivity was typically 4% off below 20, and 21% above. Our DFT code gives the electrons' response and force constants. A repeat uses VASP. Our own scripts take slopes where runs give only forces or Berry phases, impose symmetry and sum rules, find the modes, and apply Gonze and Lee's formulas."}, "notes": ["Our DFT code calculated the response to a field and the vibrations at Γ by perturbation theory in HSE06+D3, for the relaxed crystal, in its magnetic order. The force constants come from a coarser k-mesh than usual, on which soft polar vibrations come out too soft."], "caution": "Some of these results are doubtful; see the notes after them.", "values": {"electronic_permittivity": 2.91, "static_permittivity": 8.8, "refractive_index": 1.706, "birefringence": 0.026, "lowest_optical_vibration_at_Γ_in_cm⁻¹": 95, "highest_vibration_at_Γ_without_the_longitudinal_shift_in_cm⁻¹": 1143, "highest_vibration_at_Γ_with_the_longitudinal_shift_in_cm⁻¹": 1247}, "structure": {"cell": {"a": 6.591, "b": 8.516, "c": 4.529, "beta": 102.57}, "sites": [["Mn", "4g", 0, 0.3086, 0], ["P", "4i", 0.2172, 0, 0.4087], ["O", "2c", 0, 0, 0.5], ["O", "4i", 0.3741, 0, 0.7079], ["O", "8j", 0.2264, 0.148, 0.2253]], "relaxed_in": "HSE06+D3", "starting_structure": "a calculated one from the Materials Project"}, "notes_on_the_results": {"notes": ["Electronic permittivity ε∞, with the ions held: 2.91 along b, and from 2.87 to 2.95 in the plane of a and c, with a mean of 2.91. Well below the gap and above the vibrations, the mean gives a refractive index of 1.706, and the birefringence is 0.026.", "Born charges in e, as means over directions: Mn +2.47, P +3.94, O1 −2.08 (principal values −4.24, −1.03 and −0.97), O2 −1.82 (principal values −2.71, −1.51 and −1.25), O3 −1.77 (principal values −2.62, −1.58 and −1.12).", "Static permittivity, with the ions free and the cell held: 7.41 along b, and from 7.37 to 11.7 in the plane of a and c, with a mean of 8.83. Of the 5.92 that the ions add to the mean, 2.09 comes from the vibration at 159 cm⁻¹ (kinetic energy 61% Mn, 28% O and 12% P), 0.87 from that at 258 cm⁻¹ (53% Mn and 37% O) and 0.50 from that at 307 cm⁻¹ (50% O and 40% Mn). The lowest vibration that adds 0.1 or more is at 95 cm⁻¹ (89% O), and adds 0.40. The polar vibrations' mean frequency, weighted by what each adds and taken over inverse squares, is 183 cm⁻¹.", "Optical vibrations at Γ, without the longitudinal shift, run from 95 to 1143 cm⁻¹, and number 30. The lowest one's kinetic energy is 89% O, and the highest one's 92% O. With the field that a long polar wave brings, the highest frequency in any direction is 1247 cm⁻¹, and that vibration's kinetic energy is 60% O and 40% P."], "on_the_method": {"caveats": ["D3's coefficients change steeply with this crystal's size, which may have given it a false cell, energy, modulus or magnetic order."]}}, "run_times": {"this_calculation": ["Our DFT code, HSE06+D3 DFPT Γ-point phonons with their ground state (22 atoms, 20 k-points, spin-polarised): 34 min on 32 vCPUs (AMD EPYC).", "Our DFT code, HSE06 single point (22 atoms, 12 k-points, spin-polarised): 13 s on 16 vCPUs (AMD EPYC).", "Our DFT code, HSE06 DFPT permittivity and Born charges with their ground state (22 atoms, 12 k-points, spin-polarised): 6.6 min on 16 vCPUs (AMD EPYC).", "Together these used 20 vCPU-hours."]}}